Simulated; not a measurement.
{"formula": "CdSb", "space_group": "Pbca", "property": "relaxed structure and ground state", "method": {"name": "PBE0", "program": "dft", "in_general": "The crystal is relaxed with density functional theory in a plane-wave PAW code, using PBE0, a hybrid functional with a quarter of exact exchange, with spin. DFT starts from a learned potential's guess (PET-MAD or PET-OMat) where that lies near the starting structure, and from the starting structure too where the guess goes far. A few collinear magnetic orders are tried wherever a moment survives, and the relaxation keeps the starting symmetry unless such an order lowers it. All this is at 0 K, for perfectly ordered crystals, without zero-point energy, spin–orbit coupling, a Hubbard U or long-range dispersion forces. Here r²SCAN relaxes each crystal first and searches its magnetic orders. PBE0 then relaxes it again on a coarser k-mesh, and its energy is corrected to the usual mesh by the change that r²SCAN shows between the two. In HSE06, where we tested it, that leaves an error of about 2 meV per atom in an insulator, and up to 20 in a metal. Where both functionals give a crystal no moments and a gap of over 0.15 eV, and r²SCAN shows that the coarser mesh displaces its structure, that is corrected in the same way.", "caveats": ["Here k is in the reciprocal axes of the conventional cell. PBE0 is meant for wide gaps. In our tests, those that it put under 5 eV were 0.5 eV too wide on average, though ZnO's and AgCl's were a little too narrow."]}, "values": {"volume_Å3_per_atom": 29.3, "density_g_per_cm3": 6.64, "formation_energy_eV_per_atom": -0.118, "band_gap_eV": 1.08, "least_direct_gap_eV": 1.34, "magnetic_order": "none"}, "structure": {"cell": {"a": 6.512, "b": 8.325, "c": 8.647}, "sites": [["Cd", "8c", 0.047, 0.1215, 0.1335], ["Sb", "8c", 0.1383, 0.5729, 0.8968]], "relaxed_in": "PBE0", "starting_structure": "a measured one from the Crystallography Open Database", "before_relaxation": {"space_group": "Pbca", "cell": {"a": 6.471, "b": 8.253, "c": 8.526}, "sites": [["Cd", "8c", 0.044, 0.119, 0.128], ["Sb", "8c", 0.136, 0.572, 0.892]]}}, "measured": ["Measured at an unlisted temperature: a = 6.471 Å, b = 8.253 Å and c = 8.526 Å (Wyckoff, Crystal Structures, volume 1, 1963; COD 9008881). The relaxed volume is 3.0% larger. In the measured cell, the relaxed fractional coordinates put every atom within 0.06 Å of its measured place. One Cd atom's nearest Cd in the measured crystal lies at 2.99 Å, and in the relaxed one those two lie 3.13 Å apart. Either the calculation or the measurement may be at fault, since published coordinates are often much less sure than the cell."], "notes_on_the_results": {"notes": ["Relaxed CdSb: space group Pbca, 16 atoms in the primitive cell, 29.30 Å³ per atom, 6.64 g/cm³", "Neighbours: Cd has 4 Sb at 2.83 to 3.13 Å and 1 Cd at 3.13 Å. Sb has 1 Sb at 2.81 Å and 4 Cd at 2.83 to 3.13 Å.", "Formation energy: −0.118 eV per atom, from hcp Cd (space group P6_3/mmc) and rhombohedral Sb (space group R-3m).", "Magnetism: no moments.", "r²SCAN had relaxed the crystal to 29.41 Å³ per atom.", "Band gap (PBE0): 1.08 eV, indirect, from a point near k = (0.43, 0, 0) to a point near k = (0.28, 0.23, 0.13). At their nearest, the two edges' k-points lie 0.25 Å⁻¹ apart. The least direct gap is 1.34 eV, at a point near k = (0.47, 0, 0). On this structure r²SCAN's gap is 0.37 eV, and its least direct gap is 0.58 eV. Here k is in the reciprocal axes of the conventional cell. PBE0 is meant for wide gaps. In our tests, those that it put under 5 eV were 0.5 eV too wide on average, though ZnO's and AgCl's were a little too narrow."]}, "run_times": {"this_calculation": ["r²SCAN single point, 4 runs (16 atoms): from 14 s (16 k-points) to 81 s (96 k-points) on 4 vCPUs (Intel Xeon), summing to 2.8 min.", "r²SCAN single point, 3 runs (16 atoms, 128 k-points): 14 to 18 s each on 16 vCPUs (Intel Xeon), summing to 46 s.", "r²SCAN relaxation, 2 runs (16 atoms): 62 s (128 k-points, 4 steps) and 97 s (54 k-points, 5 steps) on 16 vCPUs (Intel Xeon).", "r²SCAN relaxation (16 atoms, 16 k-points, 5 steps): 2.4 min on 4 vCPUs (Intel Xeon).", "PBE0 relaxation (16 atoms, 16 k-points, 4 steps): 6.0 min on 16 vCPUs (Intel Xeon).", "PBE0 single point (16 atoms, 16 k-points): 2.4 min on 16 vCPUs (Intel Xeon).", "PBE0 single point (16 atoms, 36 k-points): 1.9 min on 32 vCPUs (Intel Xeon).", "r²SCAN single point with band energies, 3 runs (16 atoms, 54 k-points): from 13 s (bands at 29 k-points) to 25 s (bands at 85 k-points) on 16 vCPUs (Intel Xeon), summing to 52 s.", "r²SCAN single point with band energies (16 atoms, 54 k-points, bands at 7 k-points): 37 s on 4 vCPUs (Intel Xeon).", "PBE0 single point with band energies (16 atoms, 36 k-points, bands at 6 k-points): 4.3 min on 32 vCPUs (Intel Xeon).", "Together these used 7.1 vCPU-hours."]}}